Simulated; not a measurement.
{"material": "amorphous Y₈₃Si₁₇ oxide", "nominal_atomic_percent": {"O": 61.32, "Si": 6.58, "Y": 32.11}, "how_its_cells_were_made": "The learned potential PET-MAD-S 1.6 cooled 6 melts of about 100 atoms (starting temperature 3600 to 4200 K) at 80 to 240 K/ps, with its pressure corrected to DFT's, to 45% of their starting temperature, and then to 300 K in a few ps. VASP, in r²SCAN+rVV10 without spin, then relaxed each glass's atoms and volume at 0 K. Springs kept the hot anions from pairing. So fast a quench leaves more disorder than a real glass has, and the composition may really crystallise or unmix.", "cell": "Number 6 of 6. One cell's values scatter about the glass's.", "atoms_in_the_cell": {"O": 60, "Si": 6, "Y": 32}, "structure": {"method": "A learned potential's quench, last relaxed in r²SCAN+rVV10 by our DFT code.", "cubic_cell_side_angstrom": 11.116, "positions_angstrom": {"O": [[6.77, 6.89, 2.02], [7.92, 9.63, 2.77], [4.34, 8.85, 2.38], [10.76, 0.96, 9.97], [4.8, 2.33, 5.0], [11.08, 0.99, 7.02], [8.71, 4.49, 0.69], [4.47, 9.62, 9.19], [2.5, 4.36, 1.85], [10.99, 4.53, 2.99], [0.38, 6.62, 8.27], [3.29, 0.63, 0.21], [9.49, 7.41, 2.51], [8.43, 3.17, 6.42], [9.23, 5.33, 8.38], [1.0, 7.72, 4.44], [1.49, 9.6, 6.69], [3.58, 6.53, 3.77], [6.95, 6.19, 8.72], [9.9, 9.24, 7.81], [0.85, 5.08, 10.93], [1.08, 7.22, 1.58], [5.96, 1.38, 2.02], [5.79, 4.54, 0.63], [4.23, 10.85, 4.73], [10.61, 5.41, 6.11], [6.45, 8.94, 4.84], [9.71, 7.49, 10.85], [3.76, 7.35, 10.93], [7.2, 8.65, 9.96], [5.12, 4.38, 3.05], [2.95, 3.3, 10.71], [8.72, 7.5, 6.11], [0.15, 3.73, 8.06], [0.75, 2.64, 0.98], [10.76, 1.74, 4.23], [4.15, 8.43, 6.2], [7.41, 0.43, 4.79], [1.52, 9.5, 10.48], [5.79, 4.14, 6.71], [3.28, 1.69, 2.95], [6.01, 6.58, 5.65], [5.46, 3.57, 9.2], [5.21, 0.72, 7.67], [3.49, 3.35, 7.66], [4.21, 5.85, 8.09], [6.07, 10.19, 0.8], [10.65, 10.93, 1.8], [8.63, 2.68, 2.76], [1.67, 10.17, 3.42], [7.97, 0.45, 7.61], [10.0, 9.76, 4.7], [5.98, 1.18, 10.43], [8.43, 2.7, 9.8], [6.46, 8.77, 7.37], [8.03, 5.18, 4.28], [2.17, 4.1, 4.84], [2.37, 0.77, 8.3], [2.31, 1.35, 5.28], [8.18, 0.63, 0.8]], "Si": [[4.74, 4.33, 7.98], [1.73, 3.89, 0.45], [10.74, 5.23, 7.75], [3.72, 1.27, 4.46], [5.73, 8.12, 6.04], [6.57, 0.64, 0.71]], "Y": [[4.01, 1.78, 9.41], [10.28, 5.88, 1.19], [0.47, 10.55, 8.53], [4.36, 4.72, 4.99], [3.88, 9.65, 0.27], [3.62, 10.39, 7.22], [1.51, 5.85, 3.55], [6.55, 10.61, 9.01], [6.57, 1.84, 6.29], [5.22, 7.47, 9.09], [7.95, 8.49, 0.93], [8.98, 0.5, 3.14], [5.91, 10.37, 3.22], [0.59, 11.03, 5.16], [8.81, 7.57, 8.88], [1.66, 2.57, 7.0], [11.12, 8.92, 2.7], [8.3, 9.9, 6.15], [7.72, 5.39, 6.62], [10.98, 7.83, 6.29], [1.5, 7.26, 10.51], [4.39, 2.93, 1.43], [9.64, 3.68, 4.55], [7.23, 4.37, 2.38], [9.5, 2.08, 8.1], [7.9, 7.39, 3.96], [9.53, 2.33, 0.44], [1.09, 0.39, 0.41], [3.08, 8.72, 4.19], [4.64, 6.44, 1.81], [1.35, 2.72, 3.29], [7.26, 4.47, 10.08]]}}, "density": {"method": "The volume that VASP's r²SCAN+rVV10 gave after the learned potential's quench.", "known_error": "It was 4% from the measured density (root mean square) in 45 oxide glasses and dense films.", "g_per_cm3": 4.8}, "thermal_conductivity": {"method": "Calculated by the harmonic theory of Allen and Feldman, in r²SCAN+rVV10 without spin, by our plane-wave PAW DFT code. That relaxed the cell's atoms again at its volume, to 0.003 eV/Å, and found its force constants by perturbation theory, at 500 eV and Γ. They were interpolated to 4×4×4 wavevectors, with the long-ranged forces of the Born charges. A mode's diffusivity sums its couplings to the others by the heat flux, and we gave that sum's delta function a Gaussian's standard deviation of 1.1 meV, which is four spacings of the lower half of the modes. The modes have Bose–Einstein statistics, and the structure is frozen at every temperature. Anharmonicity, the long free paths of sound waves, any electrons' heat and a film's interfaces are left out.", "known_error": "It usually reads low, and it failed its check on films. For about 55 bulk oxide glasses at room temperature, it gave a median 0.8 of the measured value, and 0.65 to 1.1 for eight in ten. About a quarter of those were measured as diffusivities, which we multiplied by our own heat capacities. For 19 oxide and nitride films the median was 0.8 too, but that range was 0.5 to 1.6, and it predicted the changes between one laboratory's films no better than assuming none. In–Zn and In–Ga–Zn oxides read 0.45 to 0.75, and no oxide of Hf or Zr could be checked. Other temperatures are nearly unchecked, and the cold values can be much lower still, as Si₃N₄'s was at 100 K.", "cautions": ["Some of these results are doubtful; see the notes after them."], "at_300_k_w_per_m_k": 0.825, "along_x_y_and_z_at_300_k_w_per_m_k": [0.862, 0.831, 0.781], "by_temperature_w_per_m_k": {"100 K": 0.442, "150 K": 0.603, "200 K": 0.709, "250 K": 0.778, "300 K": 0.825, "400 K": 0.881, "500 K": 0.911, "600 K": 0.928}, "notes_on_the_results": {"cautions": ["In this cell, the Bragg reflections are near or over our limit for a glass, so there may be some crystalline order."]}}, "dielectric_response": {"method": "Perturbation theory in r²SCAN+rVV10 by our DFT code, on a shifted 2×2×2 mesh, with the ions' part from the harmonic modes at Γ. One soft mode can dominate that part in a cell.", "known_error": "These weren't themselves checked against measurements. In 356 oxide cells both constants were a median 2% above those of a method in VASP, whose static constant erred by about 25% against measured oxides. That one was 1.6 to 1.8 times too high for five of nine films with much La or Zr, and only 0.4 to 0.6 of the four highest measured constants, those of Nb₂O₅, SrTa₂O₆, LaLuO₃ and a bismuth borate.", "electronic_dielectric_constant": 3.66, "static_dielectric_constant": 15.9, "mean_born_charges_e": {"O": -2.27, "Si": 3.15, "Y": 3.67}}, "notes_on_the_results": {"remarks": ["2 of the 6 melts showed Bragg peaks at first, and ended amorphous only when cooled again, faster."]}, "run_times": ["r²SCAN+rVV10 relaxation, perturbation theory with a field and Allen–Feldman sums in our DFT code (98 atoms): 582 s on 16 vCPUs (AMD EPYC)."]}